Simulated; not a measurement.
{"series": "A free film of a compound in the phase wurtzite (P6₃mc) with (0001) faces, 6 layers of cations thick, in a 2×2 cell, at its crystal's own lattice, with 3 × (NH2⁻ added on the polarisation's positive face and H⁺ added on its negative one) in the cell", "what_changes": "the compound", "about": "These values are gathered from the members' own records, and the series may have further members that aren't given here. A pair of members is compared in the methods that have both. The methods disagree on it if two put it in opposite orders, each by more than any stated margin, and it's otherwise too close to tell if one is within that margin. Signs are counted likewise. A percentage is null where the mean size is within the margin. Agreement between methods doesn't show that they're right.", "quantities": [{"quantity": "the mean surface energy of its two faces, against free NH3 at 0 K, in J/m²", "methods_and_checks": ["Single points, in VASP unless another code is named, on r²SCAN+rVV10 structures that the learned potential PET-MAD searched, at 0 K with static nuclei. One-shot HSE06 is HSE06's energy and levels on r²SCAN+rVV10's orbitals, without self-consistency. It hasn't been checked against measurements. A search with twice the effort, from another seed, found a lower form, by over 0.02 J/m², in 3 of 34 films with an ending or moved ions that keep their phase. The largest gain was 0.09 J/m², or 8% of their mean surface energy. The records give the forms so found, but a film with no such start may have missed as much."], "members": [{"member": "AlN", "note": "The bare film that its change counts from is only metastable, 0.69 J/m² over one that has left the phase, in r²SCAN+rVV10.", "r²SCAN+rVV10": 0.663, "r²SCAN": 0.577, "PBEsol": 0.548, "LDA": 0.443, "one-shot HSE06": 0.618, "HSE06": 0.614}, {"member": "GaN", "r²SCAN+rVV10": 0.56, "r²SCAN": 0.452, "PBEsol": 0.404, "LDA": 0.309, "one-shot HSE06": 0.468}, {"member": "ZnO", "note": "Its faces have over 11 μC/cm² of uncancelled charge. The relaxation of the film didn't fully settle, and a force of 0.03 eV/Å is left. The gap of the film is closed in r²SCAN+rVV10, so electrons may have moved between its faces or into empty states. Its k-mesh is then too coarse, so its energies and the vacuum's step are unsure, and no band edge is given. The bare film that its change counts from is only metastable, 0.14 J/m² over one that has left the phase, in r²SCAN+rVV10."}], "agreement": {"margin": 0.02, "all methods": {"on_each_member's_sign": {"agree": 2, "disagree": 0}, "on_each_pair's_order": {"agree": 1, "disagree": 0}}, "r²SCAN against r²SCAN+rVV10": {"on_each_member's_sign": {"agree": 2, "disagree": 0}, "on_each_pair's_order": {"agree": 1, "disagree": 0}, "mean_difference": -0.097, "mean_absolute_difference_as_percent_of_the_mean_size": 15.9, "mean_absolute_difference_in_changes_between_members_as_percent_of_their_mean_size": 21.4}, "PBEsol against r²SCAN+rVV10": {"on_each_member's_sign": {"agree": 2, "disagree": 0}, "on_each_pair's_order": {"agree": 1, "disagree": 0}, "mean_difference": -0.136, "mean_absolute_difference_as_percent_of_the_mean_size": 22.2, "mean_absolute_difference_in_changes_between_members_as_percent_of_their_mean_size": 39.8}, "LDA against r²SCAN+rVV10": {"on_each_member's_sign": {"agree": 2, "disagree": 0}, "on_each_pair's_order": {"agree": 1, "disagree": 0}, "mean_difference": -0.236, "mean_absolute_difference_as_percent_of_the_mean_size": 38.5, "mean_absolute_difference_in_changes_between_members_as_percent_of_their_mean_size": 30.1}, "one-shot HSE06 against r²SCAN+rVV10": {"on_each_member's_sign": {"agree": 2, "disagree": 0}, "on_each_pair's_order": {"agree": 1, "disagree": 0}, "mean_difference": -0.0685, "mean_absolute_difference_as_percent_of_the_mean_size": 11.2, "mean_absolute_difference_in_changes_between_members_as_percent_of_their_mean_size": 45.6}}}, {"quantity": "the film's energy over the compound's usual crystal, against free NH3 at 0 K, in meV per cation", "methods_and_checks": ["Single points, in VASP unless another code is named, on r²SCAN+rVV10 structures that the learned potential PET-MAD searched, at 0 K with static nuclei. One-shot HSE06 is HSE06's energy and levels on r²SCAN+rVV10's orbitals, without self-consistency. It hasn't been checked against measurements. A search with twice the effort, from another seed, found a lower form, by over 0.02 J/m², in 3 of 34 films with an ending or moved ions that keep their phase. The largest gain was 0.09 J/m², or 8% of their mean surface energy. The records give the forms so found, but a film with no such start may have missed as much."], "members": [{"member": "AlN", "note": "The bare film that its change counts from is only metastable, 0.69 J/m² over one that has left the phase, in r²SCAN+rVV10.", "r²SCAN+rVV10": 115.0, "r²SCAN": 100.1, "PBEsol": 95.1, "LDA": 76.7, "one-shot HSE06": 107.1, "HSE06": 106.4}, {"member": "GaN", "r²SCAN+rVV10": 102.2, "r²SCAN": 82.6, "PBEsol": 73.7, "LDA": 56.6, "one-shot HSE06": 85.6}, {"member": "ZnO", "note": "Its faces have over 11 μC/cm² of uncancelled charge. The relaxation of the film didn't fully settle, and a force of 0.03 eV/Å is left. The gap of the film is closed in r²SCAN+rVV10, so electrons may have moved between its faces or into empty states. Its k-mesh is then too coarse, so its energies and the vacuum's step are unsure, and no band edge is given. The bare film that its change counts from is only metastable, 0.14 J/m² over one that has left the phase, in r²SCAN+rVV10.", "r²SCAN+rVV10": 214.8, "r²SCAN": 200.8, "PBEsol": 173.7, "LDA": 172.0}], "agreement": {"margin": 3.0, "all methods": {"on_each_member's_sign": {"agree": 3, "disagree": 0}, "on_each_pair's_order": {"agree": 3, "disagree": 0}}, "r²SCAN against r²SCAN+rVV10": {"on_each_member's_sign": {"agree": 3, "disagree": 0}, "on_each_pair's_order": {"agree": 3, "disagree": 0}, "mean_difference": -16.2, "mean_absolute_difference_as_percent_of_the_mean_size": 11.2, "mean_absolute_difference_in_changes_between_members_as_percent_of_their_mean_size": 5.0}, "PBEsol against r²SCAN+rVV10": {"on_each_member's_sign": {"agree": 3, "disagree": 0}, "on_each_pair's_order": {"agree": 3, "disagree": 0}, "mean_difference": -29.8, "mean_absolute_difference_as_percent_of_the_mean_size": 20.7, "mean_absolute_difference_in_changes_between_members_as_percent_of_their_mean_size": 18.8}, "LDA against r²SCAN+rVV10": {"on_each_member's_sign": {"agree": 3, "disagree": 0}, "on_each_pair's_order": {"agree": 3, "disagree": 0}, "mean_difference": -42.2, "mean_absolute_difference_as_percent_of_the_mean_size": 29.3, "mean_absolute_difference_in_changes_between_members_as_percent_of_their_mean_size": 6.5}, "one-shot HSE06 against r²SCAN+rVV10": {"on_each_member's_sign": {"agree": 2, "disagree": 0}, "on_each_pair's_order": {"agree": 1, "disagree": 0}, "mean_difference": -12.3, "mean_absolute_difference_as_percent_of_the_mean_size": 11.3, "mean_absolute_difference_in_changes_between_members_as_percent_of_their_mean_size": 68.0}}}, {"quantity": "the film's gap, in eV", "methods_and_checks": ["Single points, in VASP unless another code is named, on r²SCAN+rVV10 structures that the learned potential PET-MAD searched, at 0 K with static nuclei. One-shot HSE06 is HSE06's energy and levels on r²SCAN+rVV10's orbitals, without self-consistency. The crystals' ionisation energies in HSE06, one-shot or self-consistent, against 9 from photoemission on oxides and GaN: 7% off on average (our mark is 10%), and 3 are too large in size; the changes between them are 71% off (mark 50%), and 24 of 27 go the right way. This missed our marks. A search with twice the effort, from another seed, found a lower form, by over 0.02 J/m², in 3 of 34 films with an ending or moved ions that keep their phase. The largest gain was 0.09 J/m², or 8% of their mean surface energy. The records give the forms so found, but a film with no such start may have missed as much. With hydrogen on the faces, the levels depend on which of several nearly tied arrangements is lowest. In 33 of our first 94 watered films with several forms, those within 0.1 eV of each other differed by over 0.5 eV in the vacuum's step, and by up to 1.9 eV, or 30% of an ionisation energy. One-shot gaps are wider than self-consistent ones by 10% in TiO2, 32% in CeO2, and within 5% of them in our other compounds that had both."], "members": [{"member": "AlN", "note": "The bare film that its change counts from is only metastable, 0.69 J/m² over one that has left the phase, in r²SCAN+rVV10.", "r²SCAN+rVV10": 2.56, "one-shot HSE06": 3.2, "HSE06": 3.11}, {"member": "GaN", "r²SCAN+rVV10": 2.32, "one-shot HSE06": 3.18}, {"member": "ZnO", "note": "Its faces have over 11 μC/cm² of uncancelled charge. The relaxation of the film didn't fully settle, and a force of 0.03 eV/Å is left. The gap of the film is closed in r²SCAN+rVV10, so electrons may have moved between its faces or into empty states. Its k-mesh is then too coarse, so its energies and the vacuum's step are unsure, and no band edge is given. The bare film that its change counts from is only metastable, 0.14 J/m² over one that has left the phase, in r²SCAN+rVV10."}], "agreement": {"margin": 0.05, "all methods": {"on_each_member's_sign": {"agree": 2, "disagree": 0}, "on_each_pair's_order": {"agree": 0, "disagree": 0, "too_close_to_tell": 1}}, "one-shot HSE06 against r²SCAN+rVV10": {"on_each_member's_sign": {"agree": 2, "disagree": 0}, "on_each_pair's_order": {"agree": 0, "disagree": 0, "too_close_to_tell": 1}, "mean_difference": 0.75, "mean_absolute_difference_as_percent_of_the_mean_size": 30.7, "mean_absolute_difference_in_changes_between_members_as_percent_of_their_mean_size": 91.7}}}, {"quantity": "the crystal's ionisation energy through the film's faces, as their mean, in eV", "methods_and_checks": ["Single points, in VASP unless another code is named, on r²SCAN+rVV10 structures that the learned potential PET-MAD searched, at 0 K with static nuclei. One-shot HSE06 is HSE06's energy and levels on r²SCAN+rVV10's orbitals, without self-consistency. The crystals' ionisation energies in HSE06, one-shot or self-consistent, against 9 from photoemission on oxides and GaN: 7% off on average (our mark is 10%), and 3 are too large in size; the changes between them are 71% off (mark 50%), and 24 of 27 go the right way. This missed our marks. A search with twice the effort, from another seed, found a lower form, by over 0.02 J/m², in 3 of 34 films with an ending or moved ions that keep their phase. The largest gain was 0.09 J/m², or 8% of their mean surface energy. The records give the forms so found, but a film with no such start may have missed as much. With hydrogen on the faces, the levels depend on which of several nearly tied arrangements is lowest. In 33 of our first 94 watered films with several forms, those within 0.1 eV of each other differed by over 0.5 eV in the vacuum's step, and by up to 1.9 eV, or 30% of an ionisation energy. One-shot gaps are wider than self-consistent ones by 10% in TiO2, 32% in CeO2, and within 5% of them in our other compounds that had both."], "members": [{"member": "AlN", "note": "The bare film that its change counts from is only metastable, 0.69 J/m² over one that has left the phase, in r²SCAN+rVV10.", "r²SCAN+rVV10": 5.04, "one-shot HSE06": 5.6, "HSE06": 5.53}, {"member": "GaN", "r²SCAN+rVV10": 4.98, "one-shot HSE06": 5.53}, {"member": "ZnO", "note": "Its faces have over 11 μC/cm² of uncancelled charge. The relaxation of the film didn't fully settle, and a force of 0.03 eV/Å is left. The gap of the film is closed in r²SCAN+rVV10, so electrons may have moved between its faces or into empty states. Its k-mesh is then too coarse, so its energies and the vacuum's step are unsure, and no band edge is given. The bare film that its change counts from is only metastable, 0.14 J/m² over one that has left the phase, in r²SCAN+rVV10."}], "agreement": {"margin": 0.05, "all methods": {"on_each_member's_sign": {"agree": 2, "disagree": 0}, "on_each_pair's_order": {"agree": 1, "disagree": 0}}, "one-shot HSE06 against r²SCAN+rVV10": {"on_each_member's_sign": {"agree": 2, "disagree": 0}, "on_each_pair's_order": {"agree": 1, "disagree": 0}, "mean_difference": 0.555, "mean_absolute_difference_as_percent_of_the_mean_size": 11.1, "mean_absolute_difference_in_changes_between_members_as_percent_of_their_mean_size": 16.7}}}, {"quantity": "the energy of the change from the bare film, against free NH3 at 0 K, in eV for each pair of charges", "methods_and_checks": ["Single points, in VASP unless another code is named, on r²SCAN+rVV10 structures that the learned potential PET-MAD searched, at 0 K with static nuclei. One-shot HSE06 is HSE06's energy and levels on r²SCAN+rVV10's orbitals, without self-consistency. It hasn't been checked against measurements. A search with twice the effort, from another seed, found a lower form, by over 0.02 J/m², in 3 of 34 films with an ending or moved ions that keep their phase. The largest gain was 0.09 J/m², or 8% of their mean surface energy. The records give the forms so found, but a film with no such start may have missed as much."], "members": [{"member": "AlN", "note": "The bare film that its change counts from is only metastable, 0.69 J/m² over one that has left the phase, in r²SCAN+rVV10.", "r²SCAN+rVV10": -4.63, "r²SCAN": -4.512, "PBEsol": -4.248, "LDA": -4.532}, {"member": "GaN", "r²SCAN+rVV10": -4.308, "r²SCAN": -4.158, "PBEsol": -3.919, "LDA": -4.259}, {"member": "ZnO", "note": "Its faces have over 11 μC/cm² of uncancelled charge. The relaxation of the film didn't fully settle, and a force of 0.03 eV/Å is left. The gap of the film is closed in r²SCAN+rVV10, so electrons may have moved between its faces or into empty states. Its k-mesh is then too coarse, so its energies and the vacuum's step are unsure, and no band edge is given. The bare film that its change counts from is only metastable, 0.14 J/m² over one that has left the phase, in r²SCAN+rVV10.", "r²SCAN+rVV10": -1.278, "r²SCAN": -1.178, "PBEsol": -1.102, "LDA": -1.125}], "agreement": {"margin": 0.03, "all methods": {"on_each_member's_sign": {"agree": 3, "disagree": 0}, "on_each_pair's_order": {"agree": 3, "disagree": 0}}, "r²SCAN against r²SCAN+rVV10": {"on_each_member's_sign": {"agree": 3, "disagree": 0}, "on_each_pair's_order": {"agree": 3, "disagree": 0}, "mean_difference": 0.123, "mean_absolute_difference_as_percent_of_the_mean_size": 3.6, "mean_absolute_difference_in_changes_between_members_as_percent_of_their_mean_size": 1.5}, "PBEsol against r²SCAN+rVV10": {"on_each_member's_sign": {"agree": 3, "disagree": 0}, "on_each_pair's_order": {"agree": 3, "disagree": 0}, "mean_difference": 0.316, "mean_absolute_difference_as_percent_of_the_mean_size": 9.3, "mean_absolute_difference_in_changes_between_members_as_percent_of_their_mean_size": 6.4}, "LDA against r²SCAN+rVV10": {"on_each_member's_sign": {"agree": 3, "disagree": 0}, "on_each_pair's_order": {"agree": 3, "disagree": 0}, "mean_difference": 0.1, "mean_absolute_difference_as_percent_of_the_mean_size": 2.9, "mean_absolute_difference_in_changes_between_members_as_percent_of_their_mean_size": 3.1}}}, {"quantity": "the mean surface stress, in N/m", "methods_and_checks": ["Single points, in VASP unless another code is named, on r²SCAN+rVV10 structures that the learned potential PET-MAD searched, at 0 K with static nuclei. One-shot HSE06 is HSE06's energy and levels on r²SCAN+rVV10's orbitals, without self-consistency. It hasn't been checked against measurements. A search with twice the effort, from another seed, found a lower form, by over 0.02 J/m², in 3 of 34 films with an ending or moved ions that keep their phase. The largest gain was 0.09 J/m², or 8% of their mean surface energy. The records give the forms so found, but a film with no such start may have missed as much."], "members": [{"member": "AlN", "note": "The bare film that its change counts from is only metastable, 0.69 J/m² over one that has left the phase, in r²SCAN+rVV10.", "r²SCAN+rVV10": 1.11}, {"member": "GaN", "r²SCAN+rVV10": 0.43}, {"member": "ZnO", "note": "Its faces have over 11 μC/cm² of uncancelled charge. The relaxation of the film didn't fully settle, and a force of 0.03 eV/Å is left. The gap of the film is closed in r²SCAN+rVV10, so electrons may have moved between its faces or into empty states. Its k-mesh is then too coarse, so its energies and the vacuum's step are unsure, and no band edge is given. The bare film that its change counts from is only metastable, 0.14 J/m² over one that has left the phase, in r²SCAN+rVV10."}]}, {"quantity": "the vacuum's level beside the polarisation's negative face, over that beside its positive one, in eV", "methods_and_checks": ["Single points, in VASP unless another code is named, on r²SCAN+rVV10 structures that the learned potential PET-MAD searched, at 0 K with static nuclei. One-shot HSE06 is HSE06's energy and levels on r²SCAN+rVV10's orbitals, without self-consistency. It hasn't been checked against measurements. A search with twice the effort, from another seed, found a lower form, by over 0.02 J/m², in 3 of 34 films with an ending or moved ions that keep their phase. The largest gain was 0.09 J/m², or 8% of their mean surface energy. The records give the forms so found, but a film with no such start may have missed as much. With hydrogen on the faces, the levels depend on which of several nearly tied arrangements is lowest. In 33 of our first 94 watered films with several forms, those within 0.1 eV of each other differed by over 0.5 eV in the vacuum's step, and by up to 1.9 eV, or 30% of an ionisation energy."], "members": [{"member": "AlN", "note": "The bare film that its change counts from is only metastable, 0.69 J/m² over one that has left the phase, in r²SCAN+rVV10.", "r²SCAN+rVV10": -1.54, "r²SCAN": -1.56, "PBEsol": -1.48, "LDA": -1.46}, {"member": "GaN", "r²SCAN+rVV10": -1.42, "r²SCAN": -1.44, "PBEsol": -1.4, "LDA": -1.37}, {"member": "ZnO", "note": "Its faces have over 11 μC/cm² of uncancelled charge. The relaxation of the film didn't fully settle, and a force of 0.03 eV/Å is left. The gap of the film is closed in r²SCAN+rVV10, so electrons may have moved between its faces or into empty states. Its k-mesh is then too coarse, so its energies and the vacuum's step are unsure, and no band edge is given. The bare film that its change counts from is only metastable, 0.14 J/m² over one that has left the phase, in r²SCAN+rVV10.", "r²SCAN+rVV10": -2.47, "r²SCAN": -2.57, "PBEsol": -2.35, "LDA": -2.18}], "agreement": {"margin": 0.05, "all methods": {"on_each_member's_sign": {"agree": 3, "disagree": 0}, "on_each_pair's_order": {"agree": 3, "disagree": 0}}, "r²SCAN against r²SCAN+rVV10": {"on_each_member's_sign": {"agree": 3, "disagree": 0}, "on_each_pair's_order": {"agree": 3, "disagree": 0}, "mean_difference": -0.0467, "mean_absolute_difference_as_percent_of_the_mean_size": 2.6, "mean_absolute_difference_in_changes_between_members_as_percent_of_their_mean_size": 7.6}, "PBEsol against r²SCAN+rVV10": {"on_each_member's_sign": {"agree": 3, "disagree": 0}, "on_each_pair's_order": {"agree": 3, "disagree": 0}, "mean_difference": 0.0667, "mean_absolute_difference_as_percent_of_the_mean_size": 3.7, "mean_absolute_difference_in_changes_between_members_as_percent_of_their_mean_size": 9.5}, "LDA against r²SCAN+rVV10": {"on_each_member's_sign": {"agree": 3, "disagree": 0}, "on_each_pair's_order": {"agree": 3, "disagree": 0}, "mean_difference": 0.14, "mean_absolute_difference_as_percent_of_the_mean_size": 7.7, "mean_absolute_difference_in_changes_between_members_as_percent_of_their_mean_size": 22.9}}}, {"quantity": "the polar shift in the film's middle, as a percentage of the crystal's", "methods_and_checks": ["Single points, in VASP unless another code is named, on r²SCAN+rVV10 structures that the learned potential PET-MAD searched, at 0 K with static nuclei. One-shot HSE06 is HSE06's energy and levels on r²SCAN+rVV10's orbitals, without self-consistency. It hasn't been checked against measurements. A search with twice the effort, from another seed, found a lower form, by over 0.02 J/m², in 3 of 34 films with an ending or moved ions that keep their phase. The largest gain was 0.09 J/m², or 8% of their mean surface energy. The records give the forms so found, but a film with no such start may have missed as much. With hydrogen on the faces, the levels depend on which of several nearly tied arrangements is lowest. In 33 of our first 94 watered films with several forms, those within 0.1 eV of each other differed by over 0.5 eV in the vacuum's step, and by up to 1.9 eV, or 30% of an ionisation energy."], "members": [{"member": "AlN", "note": "The bare film that its change counts from is only metastable, 0.69 J/m² over one that has left the phase, in r²SCAN+rVV10.", "r²SCAN+rVV10": 105.0}, {"member": "GaN", "r²SCAN+rVV10": 101.0}, {"member": "ZnO", "note": "Its faces have over 11 μC/cm² of uncancelled charge. The relaxation of the film didn't fully settle, and a force of 0.03 eV/Å is left. The gap of the film is closed in r²SCAN+rVV10, so electrons may have moved between its faces or into empty states. Its k-mesh is then too coarse, so its energies and the vacuum's step are unsure, and no band edge is given. The bare film that its change counts from is only metastable, 0.14 J/m² over one that has left the phase, in r²SCAN+rVV10.", "r²SCAN+rVV10": 116.0}]}]}